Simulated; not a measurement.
{"formula": "Sc2HfCo", "space_group": "Cmcm", "property": "magnetic ground state among collinear orders", "method": {"name": "r²SCAN", "program": "dft", "known_error": "On metals of V to Ni other than oxides and halides in our tests, it told rightly whether a magnet has a net moment or is an antiferromagnet in 82 of 96, made strong magnets' net moments 14% too large on average, and gave moments to 13 of 22 that have no magnetic order. Its competing phases and elements may have used any of our builds. Put on one zero, their energies agreed within 0.13 meV per atom in nine of ten, but about one magnetic run in fifty ended in another state."}, "notes": ["The moments are spins alone, and a site's is that within a sphere whose radius is about 0.4 of its atom's shortest bond.", "The values with spin–orbit coupling rest on a further run, with no atom moved and the spins started along c. All the others leave it out.", "r²SCAN puts the magnetic metals Cr, Fe and Co too low in energy beside many of their compounds, so one that has been made can seem unstable, most of all where that element is among its competing phases.", "Plain r²SCAN's moments in the antiferromagnetic metals that we tested were about right where the measured ones are large, but 1 to 2 μB too high where those are about 2 μB or less. Plain r²SCAN also gives moments, small or large, to many metals that have no magnetic order."], "caution": "Some of these results are doubtful; see the notes after them.", "structure": {"cell": {"a": 3.265, "b": 10.971, "c": 8.86}, "sites": [["Sc", "8f", 0, 0.1367, 0.0693], ["Hf", "4c", 0, 0.4269, 0.25], ["Co", "4c", 0, 0.7544, 0.25]], "relaxed_in": "r²SCAN", "starting_structure": "a calculated one from the Alexandria database"}, "values": {"magnetic_order": "antiferromagnetic", "kind_of_order_is_decided_in_this_method": false, "net_moment_μB_per_formula_unit": 0.0, "site_moments_μB": {"Sc": [0.08, -0.08], "Hf": [0.03, -0.03], "Co": [0.52, -0.52]}, "with_spin_orbit": {"sizes_of_spin_moments_μB": {"Co": 0.5}}, "without_it_on_the_same_k_points": {"sizes_of_spin_moments_μB": {"Co": 0.51}}, "list_of_orders": [{"order": "spins opposed in half of the Co–Co pairs at 4.72 Å and all at 5.73 Å", "energy_meV_per_magnetic_atom": -0.3}, {"order": "the ground state's order (spins opposed in none of the Co–Co pairs at 4.72 Å and all at 5.73 Å)", "energy_meV_per_magnetic_atom": -0.2}, {"order": "parallel spins", "energy_meV_per_magnetic_atom": 0}, {"order": "spins opposed in half of the Co–Co pairs at 4.72 Å and none at 5.73 Å", "energy_meV_per_magnetic_atom": 1.5}]}, "ground_state": {"method": "r²SCAN", "program": "dft", "energy_above_hull_meV_per_atom": 90}, "notes_on_the_results": {"notes": ["By their coarse meshes of k-points, the list's energies can be several meV off.", "The magnetic order is undecided, since the lowest states are too close to rank with confidence. The values are for one of them. Spins are parallel out to 4.72 Å, and opposed in all of the Co–Co pairs at 5.72 Å and in none at 6.53 Å. The spins form alternating (010) layers, 5.5 Å apart. DFT often gives a metal weak moments that the real one lacks, so this one's may not be real.", "This is the lowest state found from 12 collinear starts. The list's distances and energies, per Co, are from rougher runs with fewer k-points, on the structure relaxed from parallel spins. With the two compared states relaxed and with the full k-points, this state lies 2.0 meV per Co below parallel spins. The order that is lowest in the list has no final run to set against this one, so the pattern of the opposed spins is in doubt. The list leaves out further states, from +1.7 up."]}}